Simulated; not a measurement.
{"formula": "BaRhB", "space_group": "P4/nmm", "property": "relaxed structure and formation energy", "method": {"name": "r²SCAN+rVV10", "program": "dft", "known_error": "On layered crystals in our tests, it missed measured formation enthalpies by 0.08 eV per atom and volumes by 1.9% on average. Its competing phases and elements may have used any of our builds. Put on one zero, their energies agreed within 0.13 meV per atom in nine of ten, but about one magnetic run in fifty ended in another state."}, "notes": ["A learned potential took the relaxation's first steps, and DFT finished it. No distortion of lower symmetry was looked for, except any that an order of spins or orbitals brings, so the crystal may be unstable against one.", "The hull is built from a list of measured and predicted phases of these elements, in the same method. Most of those were relaxed by a learned potential and then loosely by DFT, which in a few left the potential's cell as it was.", "In our tests the cohesive energies of 22 transition metals missed by 0.4 eV per atom on average, and a compound carries its elements' errors in proportion.", "The states at the Fermi level are averaged over about 0.1 eV.", "The formation energy is relative to bcc Ba, fcc Rh and α-rhombohedral B.", "Our list of phases has no other structure of this formula, so none was compared."], "caution": "Some of these results are doubtful; see the notes after them.", "values": {"formation_energy_eV_per_atom": -0.468, "energy_above_hull_meV_per_atom": 7, "cohesive_energy_eV_per_atom": 5.25, "band_gap_eV": 0.0, "states_at_fermi_level_per_eV_per_atom": 0.25, "unenhanced_sommerfeld_coefficient_mJ_per_K2_per_mol_of_atoms": 0.6, "density_g_per_cm3": 5.67, "volume_Å3_per_atom": 24.49, "magnetic_order": "antiferromagnetic", "kind_of_order_is_decided_in_this_method": true, "net_moment_μB_per_formula_unit": 0.0, "dimensions_of_bonding": 2, "is_polar": false, "nearest_neighbours_Å": {"Rh–B": 2.12, "Ba–Rh": 3.37}, "neighbours": {"Ba": "4 Rh at 3.37 Å, 5 B (4 at 3.37 and 1 at 3.56 Å) and 4 Ba at 3.91 Å", "Rh": "4 B at 2.12 Å, 4 Rh at 2.76 Å and 4 Ba at 3.37 Å", "B": "4 Rh at 2.12 Å and 4 Ba at 3.37 Å [BRh₄Ba₄ square antiprism]"}, "lowest_mixture_of_other_formulas": [{"formula": "BaRh2B2", "space_group": "I4/mmm", "share_of_atoms": 0.76, "formation_energy_eV_per_atom": -0.564, "structure_is_from": "the Materials Project"}, {"formula": "Ba6Rh", "space_group": "Pnma", "share_of_atoms": 0.206, "formation_energy_eV_per_atom": -0.14, "structure_is_from": "Alexandria"}, {"formula": "BaB6", "space_group": "Pm-3m", "share_of_atoms": 0.034, "formation_energy_eV_per_atom": -0.515, "structure_is_from": "the Materials Project"}], "energy_above_that_mixture_meV_per_atom": 7}, "structure": {"origin_choice": 2, "cell": {"a": 3.906, "c": 9.63}, "sites": [["Ba", "2c", 0.25, 0.25, 0.2851], ["Rh", "2a", 0.75, 0.25, 0], ["B", "2c", 0.25, 0.25, 0.9156]], "relaxed_in": "r²SCAN+rVV10", "before_relaxation": {"source": "a calculated one from the Alexandria database", "space_group": "P4/nmm", "origin_choice": 2, "cell": {"a": 3.936, "c": 9.721}, "sites": [["Ba", "2c", 0.25, 0.25, 0.2862], ["Rh", "2a", 0.75, 0.25, 0], ["B", "2c", 0.25, 0.25, 0.9155]]}}, "notes_on_the_results": {"notes": ["The strongest bonds, judged by their lengths, form layers, and the shortest contact between those is Ba–Ba at 4.98 Å.", "Only some starts reach its moments, and DFT often gives such a metal moments that the real one lacks, so this one's may not be real.", "It has no gap, as the valence and conduction bands overlap, by at least 0.22 eV."]}, "run_times": {"relaxation_and_ground_state": ["The learned potential PET-MAD, first guess at the structure, which DFT may not use (6 atoms): 10 s on 4 vCPUs (AMD EPYC).", "r²SCAN+rVV10 single point, 8 runs: from 9 s (6 atoms, 256 k-points, light settings) to 46 s (12 atoms, 128 k-points, spin-polarised, light settings) on 4 vCPUs (AMD EPYC), summing to 2.5 min.", "r²SCAN+rVV10 single point, 2 runs (12 atoms, 128 k-points, spin-polarised, light settings): 15 to 18 s each on 16 vCPUs (AMD EPYC).", "r²SCAN+rVV10 relaxation (6 atoms, 256 k-points, 6 steps): 14 s on 4 vCPUs (AMD EPYC).", "r²SCAN+rVV10 relaxation, 5 runs (6 atoms): from 11 s (588 k-points, 5 steps) to 22 s (588 k-points, spin-polarised, 5 steps) on 16 vCPUs (AMD EPYC), summing to 86 s.", "r²SCAN+rVV10 single point with band energies, 4 runs (6 atoms, 588 k-points, spin-polarised): from 10 s (bands at 17 k-points) to 21 s (bands at 459 k-points) on 16 vCPUs (AMD EPYC), summing to 65 s.", "Together these used 61 vCPU-minutes."]}}